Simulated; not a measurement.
{"material": "C2/m Ni₃Sn₄(100) on P6/mmm LaZn₅(10-10)", "family": "joints between two conductors", "design": {"substrate": "LaZn5", "film": "Ni3Sn4", "fit": 1}, "method": "One abrupt interface between two stoichiometric slabs in vacuum, at 0 K, with the film strained to the substrate. Each crystal was relaxed beforehand in r²SCAN+rVV10 in VASP. The learned potential PET-MAD ranked its faces and endings, and with D3 chose the arrangement, and but for a ferromagnet set the film's thinning and inner displacements and each slab's far face, which DFT holds as they are. r²SCAN+rVV10 in our DFT code (PAW, 480 eV, dipole correction) relaxed up to 6 Å on each side of the interface, and the same atoms of each slab alone, for up to three pairs of endings. The values are those of the pair with the highest work of separation less what its two cuts cost in the potential.", "check_against_measurements": {"summary": "The works were compared with published values for 30 pairs. The 6 pairs of solid elements, whose values rest on estimated surface energies, were 0.27 J/m² off (root mean square), but the 24 of a metal on a carbide, nitride or boride, mostly measured as liquid drops and then raised by 28% (the median by which the solid metals' calculated surface energies exceed their liquids' measured surface tensions), were 1.3 J/m² too high on average, and their differences hardly beat predicting none (1.15 against 1.26 J/m²). The work functions of 41 faces, nearly all of elements, were 0.31 eV off, and 0.11 eV too low on average. Works between other compounds, and the distance, are unchecked. About a fifth of the library was added after this comparison: most of its magnets, ordered alloys and semimetals, every crystal of over 24 atoms, and those with Pr, Nd or a noble gas.", "properties": {"work of separation": {"bar": "missed, with an error in a change of 1.18 J/m², against a bar of 0.45 and 1.44 for predicting no change", "least_change_taken_as_resolved": "1.45 J/m²"}, "contact potential": {"bar": "missed, with an error in a change of 0.41 eV, against a bar of 0.30 and 0.82 for predicting no change", "least_change_taken_as_resolved": "0.45 eV"}}}, "known_limit": "Where a line on other endings gives only their values, their warnings weren't printed. Such an ending may have a field, charge in its bands, next to no gap or rearranged atoms, as about half of those in a test of junctions did.", "warnings": ["Nothing tests whether the two crystals would react, or whether this interface could be grown. Other faces, endings or oxygen contents can give very different values."], "substrate": {"formula": "LaZn5", "space_group": "P6/mmm", "lattice_lengths_A": [5.41, 5.41, 4.183], "face": "(10-10)", "cells_in_the_ending": 1, "outer_planes_before_relaxing": "LaZn, Zn at 1.6 Å, Zn₂ at 2.3 Å", "bare_work_function_eV": 3.12}, "film": {"formula": "Ni3Sn4", "space_group": "C2/m", "lattice_lengths_A": [12.135, 4.041, 5.201], "face": "(100)", "cells_in_the_ending": 1, "outer_planes_before_relaxing": "Ni, Sn at 0.8 Å, Sn at 2.0 Å, Ni at 2.5 Å", "bare_work_function_eV": 4.29}, "fit": "1 cell of Ni₃Sn₄(100) on 1 of LaZn₅(10-10), with [010] along [0001], in 22.6 Å² and 32 atoms; the film is strained by +4.0% and +3.5% in the plane and −3.1% along its normal", "values": {"work_of_separation_J_per_m2": 2.94, "shortest_distance_across_A": 2.46, "contact_potential_eV": 1.17}, "standard_errors": {"work_of_separation_J_per_m2": 0.05, "contact_potential_eV": 0.48}, "definitions": {"work_of_separation_J_per_m2": "The energy to part the interface into two relaxed slabs, with the film still strained.", "shortest_distance_across_A": "The shortest distance between an atom of the substrate and one of the film.", "contact_potential_eV": "The film's work function less the substrate's, on the bare faces that join.", "standard_errors": "Rough allowances for tied endings, a field in a slab or charge in r²SCAN's bands. They aren't statistical, and leave out the method's own error."}, "search": ["the learned potential PET-MAD, with D3's dispersion, relaxed 72 placings of 9 pairs of endings, and has a work of separation of 3.29 J/m² for this one", "LaZn₅ ends, before relaxing and in one cell of its face, in LaZn, Zn at 1.6 Å, Zn₂ at 2.3 Å", "Ni₃Sn₄ ends, before relaxing and in one cell of its face, in Ni, Sn at 0.8 Å, Sn at 2.0 Å, Ni at 2.5 Å"], "other_endings": ["in the same DFT with LaZn₅ ending in Zn, LaZn at 1.6 Å, which ranks 0.03 J/m² behind: contact potential +0.21 eV and work of separation 3.03 J/m²", "in the same DFT with LaZn₅ ending in Zn, Zn₂ at 0.8 Å, Zn at 1.6 Å, which ranks 0.17 J/m² behind: contact potential +0.11 eV and work of separation 2.76 J/m²", "another pair of endings ties with the first, in this ranking or in the potential's alone, so its values could have come first"], "bonding": "shortest distance across 2.46 Å (Ni–Zn, the film's atom first); contacts within 1.17 times their covalent radii and 0.7 Å of both atoms' shortest: Ni–Zn 13.3 per nm² at 2.46–2.71 Å, Sn–Zn 4.4 per nm² at 2.76 Å, Ni–La 8.8 per nm² at 2.90–3.04 Å, Sn–La 13.3 per nm² at 3.33–3.34 Å", "structure": {"cell_A": [[4.183, 0.0, 0.0], [0.0, 5.41, 0.0], [0.0, 0.0, 38.4]], "symbols": "Zn Zn Zn Zn La Zn Zn Zn Zn Zn La Zn Zn Zn Zn Zn La Zn Sn Sn Ni Ni Sn Sn Ni Sn Sn Ni Ni Sn Sn Ni", "substrate_atoms": 18, "positions_from_the_learned_potential_A": [[4.17, 5.4, 7.26], [2.08, 1.28, 8.03], [2.09, 4.12, 8.03], [4.18, 2.7, 8.36], [0.0, 5.41, 10.24], [2.09, 2.7, 10.2], [4.18, 2.7, 11.77], [2.09, 4.06, 12.51], [2.09, 1.35, 12.51], [0.0, 5.41, 13.29], [0.0, 2.71, 14.86], [2.09, 0.0, 14.82], [0.0, 5.41, 16.37], [2.09, 1.35, 17.09], [2.09, 4.05, 17.1], [0.0, 2.65, 17.99], [0.01, 5.37, 19.5], [2.09, 2.88, 19.42], [2.1, 2.03, 31.14], [0.01, 4.26, 30.24], [0.01, 1.55, 29.49], [2.1, 3.15, 28.77], [2.1, 0.4, 28.41], [0.01, 2.88, 27.21], [2.1, 4.29, 26.38], [0.01, 0.31, 25.58], [2.1, 2.71, 24.42], [2.1, 5.4, 23.96], [0.0, 1.54, 23.2], [0.01, 4.24, 22.64], [2.09, 1.26, 21.65], [0.0, 2.62, 20.68]], "relaxed_positions_A": [[4.17, 5.4, 7.26], [2.08, 1.28, 8.03], [2.09, 4.12, 8.03], [4.18, 2.7, 8.36], [0.0, 5.41, 10.24], [2.09, 2.7, 10.2], [4.18, 2.7, 11.77], [2.09, 4.06, 12.51], [2.09, 1.35, 12.51], [0.0, 5.41, 13.29], [0.0, 2.7, 14.89], [2.09, -0.02, 14.86], [0.0, 5.41, 16.43], [2.09, 1.33, 17.15], [2.09, 4.04, 17.16], [0.0, 2.63, 18.06], [0.0, 5.34, 19.53], [2.09, 2.81, 19.48], [2.09, 2.06, 31.26], [0.0, 4.29, 30.35], [0.0, 1.58, 29.6], [2.1, 3.18, 28.89], [2.1, 0.43, 28.52], [0.0, 2.91, 27.32], [2.1, 4.32, 26.5], [0.0, 0.34, 25.68], [2.1, 2.76, 24.52], [2.1, 5.43, 24.09], [0.0, 1.58, 23.31], [0.0, 4.25, 22.7], [2.09, 1.25, 21.76], [0.0, 2.56, 20.76]], "largest_force_eV_per_A": 0.023}, "run_times": ["structure search with the learned potential PET-MAD and D3 (32 atoms): 161 s on 16 vCPUs (Intel Xeon).", "r²SCAN+rVV10 relaxation of a slab in our DFT code, 7 runs (14 to 32 atoms): 26 to 48 s each on 16 vCPUs (AMD EPYC, Intel Xeon).", "r²SCAN+rVV10 single point of a slab in our DFT code, 7 runs (14 to 32 atoms): 13 to 74 s each on 16 vCPUs (AMD EPYC, Intel Xeon)."]}